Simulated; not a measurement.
{"formula": "KNa2MnBr6", "space_group": "P1", "property": "magnetic ordering temperature, exchange couplings and magnons", "method": {"name": "r²SCAN+U+rVV10 (U = 1.7 eV on Mn) fit to collinear orders' energies, with a classical Monte Carlo", "program": "The DFT code and UppASD 6.0.2", "known_error": "On oxides and fluorides with a U it was mostly too low, and came within a quarter of the measured ordering temperature for 7 of 9 in our first test but only 1 of 11 in a second, where it gave 0.1 to 2 times the measured one, and it was far too high for a ferromagnetic iodide."}, "notes": ["These values belong to the calculated collinear order, which may well not be the real one, and another order would have others.", "The couplings are from the energies of collinear orders, with the relaxed crystal held. 18 runs were made, in cells of up to 40 atoms. The k-meshes have 16 to 36 points.", "The Curie–Weiss temperature is much rougher than an ordering temperature, and can have the wrong sign where couplings compete.", "A coupling's neighbours are the number of such pairs that an atom of its first site has, on average.", "With the same couplings, quantum spins S would have mean-field and Curie–Weiss temperatures (S + 1)/S times as large as these classical ones.", "With a U the couplings and magnons may still be too strong. Classical spins order too low, which can hide that in the temperature.", "The remaining notes are on the crystal's structure and ground state.", "In our tests on five chlorides and bromides, the gap in r²SCAN with a U was up to 1.5 eV too narrow.", "r²SCAN+U+rVV10 can choose the wrong magnetic order, or give one to a crystal that really has none."], "caution": "Some of these results are doubtful; see the notes after them.", "values": {"curie_temperature_K": 7.4, "mean_field_temperature_K": 11, "curie_weiss_temperature_K": 11, "model_keeps_the_order": true, "magnon_bandwidth_meV": 2.4, "spin_wave_stiffness_meV_Å2": 9.1, "exchange_stiffness_pJ_per_m": 0.05, "mean_spins_with_what_they_induce_μB": {"Mn": 4.0}, "chief_couplings": [{"pair": "Mn–Mn", "distance_Å": 7.14, "neighbours": 4, "J_meV": 0.26}, {"pair": "Mn–Mn", "distance_Å": 7.63, "neighbours": 2, "J_meV": 0.44}, {"pair": "Mn–Mn", "distance_Å": 7.71, "neighbours": 2, "J_meV": 0.48}, {"pair": "Mn–Mn", "distance_Å": 8.05, "neighbours": 2, "J_meV": -0.08}]}, "structure": {"cell": {"a": 7.148, "b": 7.139, "c": 7.626, "alpha": 65.97, "beta": 62.82, "gamma": 63.63}, "sites": [["K", "1a", 0, 0, 0], ["Na", "1a", 0.2809, 0.2874, 0.132], ["Na", "1a", 0.8202, 0.8195, 0.5735], ["Mn", "1a", 0.4816, 0.487, 0.5521], ["Br", "1a", 0.1049, 0.4436, 0.7813], ["Br", "1a", 0.2512, 0.8574, 0.3208], ["Br", "1a", 0.4393, 0.6708, 0.7919], ["Br", "1a", 0.5561, 0.2574, 0.3369], ["Br", "1a", 0.6576, 0.1127, 0.8037], ["Br", "1a", 0.8408, 0.5703, 0.3287]], "relaxed_in": "r²SCAN+U+rVV10 (U = 1.7 eV on Mn)", "starting_structure": "a calculated one from the Alexandria database"}, "ground_state": {"method": "r²SCAN+U+rVV10", "program": "dft", "energy_above_hull_meV_per_atom": 95, "magnetic_order": "ferromagnetic", "kind_of_order_is_decided_in_this_method": false}, "notes_on_the_results": {"notes": ["They are fitted to E = −Σ J e·e over pairs of unit vectors, so a positive J favours parallel spins. There are 6 couplings, out to 8.0 Å, which take in those of longer bonds. Of the couplings, 1 is too small to tell from none, and taken as none. The fit misses the energies by 0.06 meV per spin, where those energies span 2.4 meV per spin. So large a misfit could hide weak couplings that matter, so the results are rough.", "All of one atom's couplings add up to: Mn +2.72 meV.", "In the model this order is stable against every small turn, so no spiral, canting or other order lies lower.", "The magnons are from linear spin-wave theory without anisotropy. Their stiffness is the geometric mean of three principal values that run from 2.5 to 21 meV Å².", "The remaining notes are on the crystal's structure and ground state.", "The magnetic order is undecided, since the lowest states are too close to rank with confidence."]}, "run_times": {"this_property": ["r²SCAN+U+rVV10 single point, 18 runs (spin-polarised): from 18 s (20 atoms, 36 k-points) to 2.5 min (40 atoms, 16 k-points) on 16 vCPUs, summing to 11 min.", "UppASD, classical Heisenberg Monte Carlo temperature scan with the model's ground state and spin waves (1 spin and 5 couplings per cell, supercells of some thousands of spins): 23 s on 16 vCPUs (AMD EPYC).", "Together these used 3.1 vCPU-hours."]}}